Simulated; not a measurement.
{"formula": "CaZn6Si2", "space_group": "P4/mmm", "property": "plasma frequency and Fermi velocity", "method": {"name": "r²SCAN", "program": "The DFT code and BoltzTraP2 26.3.1", "known_error": "In our tests on 28 metals, its plasma frequencies missed the measured ones by 13% in the median and were mostly too high, most of all in the magnets Fe and FeSn, at 1.7 and 2.6 times the measured."}, "notes": ["BoltzTraP2 interpolated the bands from 846 irreducible k-points. The sums over the Fermi surface are at 300 K, without spin–orbit coupling. The plasma frequency is Drude's, unscreened. All electrons are taken to have one mean free path λ, which isn't calculated. Correlations that make electrons heavier are left out."], "structure": {"cell": {"a": 4.033, "c": 8.986}, "sites": [["Ca", "1a", 0, 0, 0], ["Zn", "1b", 0, 0, 0.5], ["Zn", "1d", 0.5, 0.5, 0.5], ["Zn", "4i", 0, 0.5, 0.2987], ["Si", "2h", 0.5, 0.5, 0.1342]], "relaxed_in": "r²SCAN", "starting_structure": "a calculated one from the Alexandria database"}, "values": {"plasma_frequency_eV": 5.98, "rms_fermi_velocity_1e5_m_per_s": 9.67, "resistivity_times_mean_free_path_1e-16_ohm_m2": 14.3, "lowest_plasma_frequency_eV": 5.65, "highest_plasma_frequency_eV": 6.59, "resistivity_times_mean_free_path_along_best_axis_1e-16_ohm_m2": 11.7, "resistivity_times_mean_free_path_along_worst_axis_1e-16_ohm_m2": 16.0}, "ground_state": {"method": "r²SCAN", "program": "dft", "energy_above_hull_meV_per_atom": 91, "magnetic_order": "none"}, "notes_on_the_results": {"notes": ["The plasma frequency is 5.65 eV in the ab plane and 6.59 along c, with a root mean square of 5.98. On their own k-mesh, these sums have 0.24 states per eV and atom at the Fermi level.", "The resistivity times λ is 16.0 × 10⁻¹⁶ Ω m² in the ab plane and 11.7 along c, with a harmonic mean of 14.3."]}, "run_times": {"this_property": ["r²SCAN single point with band energies, 2 runs (9 atoms, 294 k-points): 13 s (bands at 60 k-points) and 13 s (bands at 135 k-points) on 4 vCPUs (AMD EPYC).", "r²SCAN single point with band energies, 5 runs (9 atoms, 294 k-points): from 8 s (bands at 324 k-points) to 12 s (bands at 320 k-points) on 16 vCPUs (AMD EPYC), summing to 53 s.", "BoltzTraP2, band interpolation and Boltzmann transport, 4 runs (9 atoms, 5 bands): from 12 s (60 irreducible k-points) to 17 s (846 irreducible k-points) on 4 vCPUs (AMD EPYC), summing to 59 s.", "Together these used 20 vCPU-minutes."]}}